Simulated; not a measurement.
{"formula": "Mg3RhAl3Ge2", "space_group": "P-62m", "property": "optical response and colour of a metal", "method": {"name": "r²SCAN", "program": "dft", "known_error": "In our tests on 21 metals, its reflectance near 633 nm missed the measured one by 4 percentage points in the median, but by 19 to 28 in copper, TiN and AuAl₂, and in an earlier test by 38 in VN."}, "notes": ["The spectrum is that of independent particles, without local fields or spin–orbit coupling. The free electrons' damping isn't calculated, but taken as 0.1 eV. The transitions between bands are smeared by 0.1 eV, and their lifetimes, which would smooth peaks and dips, are left out.", "A reflectance is a flat surface's at normal incidence, and the colour is that of its mirror reflection in daylight. They and ε are means over polarisations. The film is free-standing and has that mean ε, and the sunlight is AM1.5G. The sphere is far smaller than the wavelength, and a value for a range is a mean over photon energy. The dip is the lowest clear local minimum from 390 to 750 nm, and its place is only rough.", "The lowest plasmon is taken as the first energy at which ε₁ rises through zero with an ε₂ under 2, or under 5 if that zero is sharp. The strongest peak of energy loss can lie far higher. Over 8 eV ε₁ often grazes zero, so the plasmon can be many eV wide, and another zero could have counted. Its energy hasn't been tested against measurement."], "structure": {"cell": {"a": 6.748, "c": 3.952}, "sites": [["Mg", "3f", 0.401, 0, 0], ["Rh", "1a", 0, 0, 0], ["Al", "3g", 0.7583, 0, 0.5], ["Ge", "2d", "1/3", "2/3", 0.5]], "relaxed_in": "r²SCAN", "starting_structure": "a calculated one from the Alexandria database"}, "values": {"unscreened_plasma_energy_of_free_electrons_eV": 5.34, "least_unscreened_plasma_energy_over_polarisations_eV": 5.09, "polarisation_of_plasmon_and_onset": "along c", "lowest_plasmon_eV": 16.27, "interband_onset_eV": null, "reflectance_percent": {"450 nm": 50, "550 nm": 55, "633 nm": 54, "650 nm": 53}, "permittivity_at_633_nm": {"ε1": 6.6, "ε2": 23}, "dip_in_reflectance": {"wavelength_nm": 480, "reflectance_percent": 47}, "interband_ε2": {"0.5 eV": 7.9, "0.75 eV": 13, "1 eV": 18, "1.25 eV": 19, "1.5 eV": 19, "2 eV": 23, "3 eV": 22, "5 eV": 8.2}, "colour_CIELAB": {"L*": 78, "a*": 1, "b*": 4, "C*": 4}, "sunlight_absorbed_by_an_opaque_piece_percent": 44, "daylight_through_a_10_nm_film_percent": 21, "width_of_hyperbolic_range_eV": 0.0, "absorption_of_a_small_sphere_in_water_um2_per_um3": {"400 to 700 nm": 12, "700 to 1350 nm": 6.5}, "mean_interband_ε2_from_800_to_2500_nm": 16}, "ground_state": {"method": "r²SCAN", "program": "dft", "energy_above_hull_meV_per_atom": 75, "magnetic_order": "none"}, "notes_on_the_results": {"notes": ["The free electrons' plasma energy is 5.34 eV (5.1 across c and 5.8 along c). The plasmon is given for light polarised along c, where the crystal conducts best. That polarisation's ε₁ first rises through zero at 1.26 eV, but with an ε₂ of 17 that is too damped to count as a plasmon. The lowest zero that is sharp, or has little loss, is the plasmon at 16.27 eV.", "Up to 8 eV, the mean ε₂ of the transitions between bands has local peaks of 23 at 2.0 eV and 22 at 3.1 eV. For light polarised along c, the ε₂ of the transitions between bands is already over 1 at 0.3 eV, the lowest energy that is looked at, so no onset is given. A clear window, in which it stays under 1 just above the plasmon, is looked for only where the plasmon lies under 5 eV.", "At 633 nm, by axis, ε is 12 + 23i across c and −4.0 + 24i along c. Depending on the polarisation, it reflects 51% across c and 60% along c, a contrast of 8 points by the unrounded values.", "Between 0.5 and 5 eV, a small sphere of it in water absorbs with its most prominent peak at 2.44 eV, where its cross-section for each volume is 15 μm² per μm³ and ε is −0.35 + 11i for the polarisation that absorbs most. By 5 eV that cross-section has risen further, to 55. The sphere's plasmon needs ε₁ near −3.5 and a small ε₂.", "From 1.87 eV to 2.45 eV, ε₁ is negative for one polarisation and positive for another, and that is the widest of several such stretches. But to count as hyperbolic it has to be larger in size than ε₂ in both, and no such range is 0.05 eV wide. Within that stretch it comes nearest at 2.12 eV, where ε is 7.4 + 26i across c and −5.2 + 18i along c."]}, "run_times": {"this_property": ["r²SCAN single point with independent-particle optics (9 atoms, 539 k-points, 95 bands, k·p interpolation between the k-points): 60 s on 4 vCPUs (AMD EPYC)."]}}